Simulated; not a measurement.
{"formula": "Sr2MgWO6", "space_group": "I4/m", "property": "point defect", "of": {"defect": "N on O's site", "site": ["O", "4e", 0, 0, 0.259]}, "method": {"name": "DD-RSH-CAM supercell at one k-point, with the atoms held where r²SCAN left them after a search in PBEsol, and corrected for its size", "program": "VASP 6.6.1, with our DFT code for the band gap and the permittivities, and pydefect 0.10.1 for the correction", "known_error": "Four deep acceptors' levels were 0.4 to 1.2 eV deeper than measured."}, "notes": ["The remaining notes are on the crystal's structure and ground state.", "In a wide-gap oxide of Ti, V, Nb, Ta, Mo or W, the gap in r²SCAN is typically 0 to 15% below the measured edge of absorption, by our tests."], "caution": "Some of these results are doubtful; see the notes after them.", "structure": {"cell": {"a": 5.57, "c": 7.971}, "sites": [["Sr", "4d", 0, 0.5, 0.25], ["Mg", "2a", 0, 0, 0], ["W", "2b", 0, 0, 0.5], ["O", "4e", 0, 0, 0.259], ["O", "8h", 0.2238, 0.2946, 0]], "relaxed_in": "r²SCAN", "starting_structure": "a calculated one from the Materials Project"}, "values": {"host_band_gap_eV": 5.75, "stable_charges": [3, 2, -1], "further_charges_may_be_stable": true, "transition_levels": [{"charges": "+3/+2", "above_valence_band_eV": 1.44, "below_conduction_band_eV": 4.32}, {"charges": "+2/-1", "above_valence_band_eV": 2.54, "below_conduction_band_eV": 3.21}]}, "ground_state": {"method": "r²SCAN", "program": "our DFT code", "energy_above_hull_meV_per_atom": 0, "magnetic_order": "none"}, "notes_on_the_results": {"notes": ["Charges from +3 to −1 were calculated, in a supercell of 60 atoms whose images lie 9.7 Å apart. There, at one mean-value k-point, away from Γ, VASP relaxed 20 defect structures with PBEsol, and then, with r²SCAN, the best at each charge that the defect held. A relaxation stops, often at its first step in the second functional, once it is predicted to gain under 4 meV more in the first or 8 meV in the second, and that gain is counted. One that runs out of steps may have up to 50 meV left. The size correction (after Kumagai and Oba) uses a static permittivity of 19 to 22 by axis. Of two sites it is on the one that is lowest at a charge of −1, by 0.06 eV in PBEsol. Its other charges were started only there, and on another site its levels may differ.", "VASP then ran DD-RSH-CAM on five of the defect's structures and on the perfect cell, with the atoms held. Those are the states that were stable in r²SCAN or might become so, and the hybrid hasn't tested any other charge. The valence-band top is the perfect cell's highest level, moved by r²SCAN's step from its k-point to the true top, and the gap of 5.8 eV is DD-RSH-CAM's by our DFT code. These values leave out spin–orbit coupling, which narrows the ground state's gap by 0.02 eV. DD-RSH-CAM's share of exact exchange falls from 100% at short range to 25% at long range, which is the inverse of the crystal's electronic permittivity, and is half way between at 0.3 Å. Where a band edge is made of d levels whose shell isn't full, DD-RSH-CAM's gap can be far too wide: by 1 to 3 eV in the monoxides from MnO to NiO (Liu et al., 2020, J. Phys.: Condens. Matter 32, 015502). In our tests it is 0.7 eV too wide in TiO₂, whose shell is empty, and in LiCoO₂, whose cobalt has no moment, it is 6.5 eV where HSE06 gives 4.2.", "As the Fermi level rises through the gap, the defect's charge goes from +3 to +2, then −1. (+3/+2) lies 1.44 eV above the valence-band top and 4.32 eV below the conduction-band bottom. (+2/−1) lies 2.54 eV above the valence-band top and 3.21 eV below the conduction-band bottom. It takes more than one electron at once (negative U), and there the charge +1 lies 0.13 eV higher and 0 lies 0.11 eV higher.", "Counting from the valence-band top, the study from r²SCAN's energies, in HSE06's gap of 4.5 eV, has (+3/+2) at 0.57 eV; (+2/0) at 1.48 eV; (0/−1) at 1.63 eV. That puts (+3/+2) 3.88 eV, (+2/0) 2.98 eV and (0/−1) 2.82 eV below HSE06's conduction-band bottom.", "At a charge of −1, it has 1 W at 1.80 Å and 1 Mg at 2.08 Å, where O had 1 W at 1.92 Å and 1 Mg at 2.06 Å. At a charge of +2, with one unpaired electron and 58% of the atoms' spin on one N, it has 1 O at 1.36 Å and 1 W at 2.00 Å, where O had 1 W at 1.92 Å and 1 Mg at 2.06 Å (of which 1 Mg is now 3.14 Å away), and lies 1.4 Å off the site. At a charge of +3, it has 1 O at 1.34 Å and 1 W at 1.98 Å, where O had 1 W at 1.92 Å and 1 Mg at 2.06 Å (of which 1 Mg is now 3.38 Å away), and lies 1.6 Å off the site.", "At a charge of +3, DD-RSH-CAM leaves a force of 1.3 eV/Å, net of any in the perfect cell, on an atom, so that state might gain up to some tenths of an eV by relaxing.", "No charge more positive than +3 was calculated, though it may reach one, so a level may be missing. Only the nearest neighbours are listed, so longer bonds may be left out.", "In the study in r²SCAN, the last hole at a charge of +3 is bound hardly more deeply, if at all, than one that traps itself in the perfect crystal, which gains 0.57 eV with its self-interaction avoided. So it may belong or pass to the host, and that charge may not be stable."]}, "run_times": {"this_property": ["Our DFT code, r²SCAN DFPT permittivity and Born charges with their ground state (10 atoms, 4×4×4 k-mesh, further k-points of its own for the field's response): 18 s on 4 vCPUs (AMD EPYC).", "Our DFT code, RPA@r²SCAN dielectric matrix at one q-point with its ground state (10 atoms, 4 k-points, 1,110 empty bands, 150 eV screening cutoff): 10 s on 16 vCPUs (AMD EPYC).", "Our DFT code, DD-RSH-CAM single point (10 atoms, 4×4×4 k-mesh): 18 s on 16 vCPUs (AMD EPYC).", "Our DFT code, DD-RSH-CAM's screened stand-in single point with band energies (10 atoms, 4×4×4 k-mesh, bands at 5 k-points): 45 s on 16 vCPUs (AMD EPYC).", "Our DFT code, HSE06 single point with band energies (10 atoms, 4×4×4 k-mesh, bands at 5 k-points): 20 s on 16 vCPUs (AMD EPYC).", "Our DFT code, r²SCAN single point with band energies (10 atoms, 6×6×6 k-mesh, bands at 4 k-points): 6 s on 4 vCPUs (AMD EPYC).", "Our DFT code, r²SCAN DFPT Γ-point phonons, permittivity and Born charges with their ground state (10 atoms, 4×4×4 k-mesh, further k-points of its own for the field's response): 9 s on 16 vCPUs (AMD EPYC).", "pydefect, finite-size charge corrections, 26 runs: 2 to 3 s each on 4 vCPUs, summing to 70 s.", "Its runs, timed or not, include those on the perfect crystal, and the semilocal search for the defect's structures."]}}